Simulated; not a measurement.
{"formula": "YRuGa2", "space_group": "Pnma", "property": "electric field gradients and quadrupole couplings", "method": {"name": "r²SCAN", "program": "dft", "known_error": "In our tests on 74 crystals, 83 quadrupole couplings of various elements lay typically 10% from the measured ones, and within 25% four times in five, though small ones can be far off."}, "notes": ["The gradients are for atoms at rest. Vzz is the tensor's principal value of largest size. A coupling is the size of eQVzz/h, for the isotope's tabulated quadrupole moment Q (Stone, IAEA, INDC(NDS)-0833, 2021)."], "caution": "Some of these results are doubtful; see the notes after them.", "values": {"sites": {"Y": {"Vzz_1e21_V_per_m2": -6.56, "asymmetry": 0.65}, "Ru": {"Vzz_1e21_V_per_m2": 5.04, "asymmetry": 0.4, "isotope": "101Ru", "quadrupole_coupling_size_MHz": 56.1, "highest_NQR_line_MHz": 16.3}, "Ga": {"Vzz_1e21_V_per_m2": 10.8, "asymmetry": 0.58, "Vzz_axis": "at 85° to its shortest bond (to Ru)", "isotope": "69Ga", "quadrupole_coupling_size_MHz": 44.7, "highest_NQR_line_MHz": 23.6}}}, "structure": {"cell": {"a": 7.393, "b": 6.787, "c": 5.9}, "sites": [["Y", "4c", 0.0423, 0.25, 0.1076], ["Ru", "4c", 0.3624, 0.25, 0.8436], ["Ga", "8d", 0.1571, 0.0544, 0.5894]], "relaxed_in": "r²SCAN", "starting_structure": "a calculated one from the Alexandria database"}, "ground_state": {"method": "r²SCAN", "program": "dft", "energy_above_hull_meV_per_atom": 5, "magnetic_order": "none"}, "notes_on_the_results": {"notes": ["By Löwdin's projections, Ga's p orbital along the axis of Vzz holds 0.68 electrons, and the two across it 0.80 each on average. These counts move charge from anions to cations, so they compare only between sites with like neighbours, and to about 0.03 electron. In our tests an imbalance of under 0.2 electron followed the gradient poorly.", "At Y and Ru, a coarser mesh of k-points may change the gradient by up to a quarter, or by 0.04 × 10²¹ V/m² where it is small."]}, "run_times": {"this_property": ["r²SCAN single point with electric field gradients, 2 runs (16 atoms): 12 s (300 k-points) and 26 s (672 k-points) on 16 vCPUs (AMD EPYC).", "r²SCAN single point (16 atoms, 300 k-points): 13 s on 16 vCPUs (AMD EPYC).", "Together these used 14 vCPU-minutes."]}}